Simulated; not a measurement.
{"formula": "AuV2O6", "space_group": "Ibam", "property": "refractive index and optical absorption", "method": {"name": "r²SCAN+U by independent particles, moved to HSE06's gap, without excitons, local fields, phonons or spin–orbit coupling", "program": "dft", "known_error": "We have no test on magnets, and in our tests on 54 other crystals with direct gaps over 1.2 eV, it missed the refractive index measured below the gap by 3% on average."}, "notes": ["Spin–orbit coupling, which is left out, narrows the band gap by an estimated 0.13 eV, and may move the onsets by as much.", "The onsets share the error of HSE06's gap. We have no test on such magnets, and in our tests on 44 magnetic insulators of 3d metals HSE06 missed the measured gap by 0.7 eV on average.", "Coordinates of k are in the reciprocal axes of the conventional cell.", "The remaining notes are on the crystal's structure and ground state.", "With spin–orbit coupling a gap in r²SCAN+U is usually too narrow, so it needn't be nearer the real one than the gap without.", "r²SCAN+U can choose the wrong magnetic order, or give one to a crystal that really has none."], "caution": "Some of these results are doubtful; see the notes after them.", "structure": {"cell": {"a": 5.836, "b": 13.86, "c": 6.591}, "sites": [["Au", "4a", 0, 0, 0.25], ["V", "8j", 0.2412, 0.3216, 0], ["O", "8j", 0.0205, 0.7428, 0], ["O", "16k", 0.2388, 0.1107, 0.2906]], "relaxed_in": "r²SCAN+U (U = 1 eV on V)", "starting_structure": "a calculated one from the Alexandria database"}, "values": {"refractive_index_at_long_wavelengths": 2.41, "electronic_permittivity": 5.84, "refractive_index_at_589_nm": 1.95, "refractive_index_at_589_nm_by_polarisation": {"along a": 2.39, "along b": 2.66, "along c": 0.8}, "birefringence_at_long_wavelengths": 0.372, "birefringence_at_589_nm": 1.861, "abbe_number": null, "onset_of_direct_absorption_at_1_per_μm_eV": 1.72, "onset_above_band_gap_eV": 0.09, "onset_of_direct_absorption_at_10_per_μm_eV": 1.72, "direct_absorption_at_589_nm_per_μm": 1.6, "efficiency_of_an_ideal_solar_cell_0.5_μm_thick_by_direct_absorption_percent": 19.7}, "ground_state": {"method": "r²SCAN+U", "program": "dft", "energy_above_hull_meV_per_atom": 107, "magnetic_order": "antiferromagnetic"}, "notes_on_the_results": {"notes": ["Every transition is moved up by 1.07 eV, which makes the least direct gap 1.72 eV, as in HSE06. The band gap in HSE06 is 1.63 eV, and without phonons nothing is absorbed between the two.", "The transition across r²SCAN+U's least direct gap, at the zone-boundary point k = (0, 0.5, 0.5), is weak: its Kane energy 2|p|²/m is 0.10 eV, as a mean over polarisations (0.00 along a, 0.00 along b and 0.29 along c). The first transition at that point whose mean Kane energy is 1 eV or more lies 2.87 eV higher. But absorption is strong just above that gap, so the transition across the least direct gap doesn't describe the edge.", "Some polarisation reaches 1 per μm at 1.72 eV, but from 2.14 to 2.31 eV none does, and only at 2.89 eV do they all. By axis, it is first reached at 2.32 eV along a, 2.87 eV along b and 1.72 eV along c. In between, the strongest absorption falls back to 0.01 per μm, at 2.20 eV.", "Up to 9 eV, the mean ε₂, smoothed by 0.1 eV, has 6 peaks, of which the lowest in energy and the most prominent are 5.0 at 1.8 eV, 4.4 at 3.4 eV, 5.9 at 4.8 eV and 5.1 at 8.2 eV.", "Light of 589 nm lies above the direct gap, so the index there is the real part of a complex one, which we haven't tested and which can change fast with the wavelength. The mean index rises by 0.3949 from 656 to 486 nm, for an Abbe number of 2.5, which doesn't count, since the crystal absorbs at or near those wavelengths.", "The mean indices, the absorption, its onsets and the efficiency are from n and k averaged over the three principal polarisations, whose permittivities are the eigenvalues of the complex tensor. The electronic permittivity is the mean of those eigenvalues in the static limit, and so needn't be the mean index squared. At 589 nm the three polarisations have indices of 0.80, 2.39 and 2.66, and coefficients 4πk/λ of 4.8, 0.04 and 0.07 per μm. Where the polarisations differ much, a real film or powder can be far from their mean, depending on its grains' size and orientation.", "Sunlight (AM1.5G) offers 24.5 mA/cm² above the band gap of 1.63 eV, of which a film 500 nm thick on a mirror, with no reflection at its front, absorbs 16.1 by direct transitions. With only the radiative loss of a perfect absorber with that gap, a film's efficiency would be 19.7%. That is as uncertain as the absorption near the edge.", "The shift exceeds the gap that it corrects, so the strength of the absorption near the edge is uncertain. Where that absorption is strong, the index is uncertain too, even at long wavelengths. In a magnet one shift for all transitions is crude, and those within an ion's own shell, which colour many such crystals, are missing. If p, d or f levels of Au form a band edge, spin–orbit coupling mixes them, which can brighten a weak or forbidden transition, though not one that parity forbids, and can shrink the spread between polarisations.", "The remaining notes are on the crystal's structure and ground state.", "Another structure of this formula, one built by analogy with a form of CuV₂O₆, in space group P-1, lies 54 meV per atom below the crystal.", "The crystal has moments on Au, which has no U, and in our tests on such compounds the gap in r²SCAN+U was typically a third of HSE06's."]}, "run_times": {"this_property": ["HSE06 single point with band energies (18 atoms, 32 k-points, bands at 5 k-points, spin-polarised): 92 s on 16 vCPUs (Intel Xeon).", "r²SCAN+U single point with independent-particle optics (18 atoms, 147 k-points, 158 bands, k·p interpolation between the k-points, spin-polarised): 2.2 min on 16 vCPUs (Intel Xeon).", "r²SCAN+U single point with independent-particle optics (18 atoms, 147 k-points, 1 k-point for the optics, 44 empty bands, spin-polarised): 28 s on 16 vCPUs (AMD EPYC).", "Together these used 68 vCPU-minutes."]}}